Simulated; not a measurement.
{"material": "amorphous B₅₇H₂₂Si₂₁ at 2.141 g/cm³", "family": "covalent amorphous films", "design": {"base": "B", "second": "Si", "second_percent": 21, "third": "H", "third_percent": 22, "fourth": null, "fourth_percent": 0, "packing": 97}, "nominal_atomic_percent": {"B": 57.0, "H": 22.0, "Si": 21.0}, "method": "One cell of this glass, which learned potentials quenched from the melt and DFT then relaxed. One cell's values scatter about the glass's. Springs hindered gas molecules from forming while it was hot, and where there is Si they also hinder any O from bonding to C or H. The density is an input. So fast a quench leaves far more dangling bonds than a real film has, and the composition may really crystallise or unmix. VASP then calculated the cells in r²SCAN+rVV10 at one k-point, without spin. A cell counts as relaxed if no force is over 0.15 eV/Å. A learned potential proposes how the ions follow a strain or a field, and directions in which it slides are pinned. That can leave one cell's modulus a fifth too high. The moduli are Voigt's averages, an upper bound. Neighbours are counted within 0.4 Å of the sum of their covalent radii but not across four-membered rings, and their means are over the atoms other than hydrogen. The mean bond length averages each kind of bond's median, and leaves out bonds to hydrogen. The formation energy is from the elements' crystals and molecules, whose runs had their own cutoff and k-meshes, with no correction. The electrons' responses are plain r²SCAN's. The spectrum is of independent electrons on a finer mesh, with the empty bands raised by HSE06's shift. The index is at 633 nm, from ε∞ in a finite field, with that spectrum's dispersion. A defect's absorption can pull a cell's index below √ε∞.", "check_against_measurements": {"summary": "Against measurements on deposited films, at their measured densities, this method's mean error, and its root-mean-square error in a change, were: Young's modulus 15% high and 31% (9 cases, and 4 with no value); index 31% high and 76% (10 cases, and 7 with no value); dielectric constant κ 4% low and 23% (13 cases, and 1 with no value). Over amorphous materials of all sorts, they were 1% high and 2% for 50 bond lengths, and 1% high and 13% for 53 coordination numbers. The index did no better than predicting no change. No formation energy or thermal conductivity was compared.", "properties": {"Young's modulus": {"bar": "missed, with an error in a change of 31%, against a bar of 22% and 143% for predicting no change", "least_change_taken_as_resolved": "37%"}, "dielectric constant κ": {"bar": "missed, with an error in a change of 23%, against a bar of 15% and 40% for predicting no change", "least_change_taken_as_resolved": "27%"}, "mean bond length": {"bar": "missed, with an error in a change of 2.7% among films, against a bar of 2% and 22% for predicting no change", "least_change_taken_as_resolved": "4%"}, "mean coordination number": {"bar": "missed, with an error in a change of 13% (15% among films), against a bar of 10% and 69% for predicting no change", "least_change_taken_as_resolved": "17%"}}, "failed": {"refractive index": "an error in a change of 76%, against a bar of 3.5% and 18% for predicting no change"}}, "atoms_in_the_cell": {"B": 68, "H": 26, "Si": 25}, "density_g_per_cm3": 2.141, "youngs_modulus_gpa": 148.237, "mean_coordination": 5.591, "mean_bond_length_angstrom": 1.897, "formation_energy_ev_per_atom": 0.154, "pressure_gpa": 3.938, "bulk_modulus_gpa": 101.56, "shear_modulus_gpa": 58.977, "failures": [], "structure_from_the_learned_potential": {"cubic_cell_side_angstrom": 10.431, "positions_angstrom": {"B": [[1.605, 4.897, 5.243], [0.274, 0.951, 10.244], [3.347, 4.039, 8.873], [0.898, 10.073, 9.14], [5.431, 6.098, 8.6], [10.327, 3.565, 3.362], [10.398, 4.426, 5.808], [2.654, 9.184, 5.769], [10.083, 0.062, 1.362], [5.749, 5.258, 10.187], [9.144, 5.648, 5.392], [1.036, 8.571, 10.134], [1.593, 4.625, 3.541], [8.33, 10.123, 0.967], [5.587, 7.561, 5.2], [9.029, 1.023, 0.14], [4.556, 0.932, 5.225], [8.753, 4.059, 5.989], [7.736, 8.768, 8.783], [5.658, 10.383, 6.053], [0.17, 8.444, 8.565], [5.038, 9.396, 3.072], [6.103, 3.217, 8.246], [9.961, 7.702, 0.282], [7.976, 3.013, 4.903], [5.695, 4.844, 7.345], [5.196, 8.684, 6.543], [1.176, 10.108, 0.459], [7.521, 3.48, 3.327], [6.752, 3.674, 9.906], [3.364, 9.086, 3.053], [10.172, 9.99, 7.783], [6.539, 9.055, 5.452], [7.933, 10.365, 9.657], [0.049, 5.265, 4.242], [9.187, 8.76, 1.547], [8.889, 3.604, 2.237], [5.876, 10.346, 4.275], [3.935, 5.704, 9.431], [8.928, 2.466, 3.581], [2.709, 8.165, 4.354], [6.287, 8.502, 3.831], [1.501, 2.989, 3.155], [4.018, 10.165, 6.525], [6.77, 4.95, 8.733], [9.748, 2.889, 5.103], [9.549, 0.854, 8.868], [7.699, 4.866, 4.607], [9.014, 7.648, 9.159], [5.607, 2.441, 9.845], [4.426, 3.6, 7.479], [5.423, 3.758, 0.636], [4.322, 2.378, 8.678], [8.177, 8.455, 0.112], [4.439, 7.861, 3.797], [2.515, 3.596, 4.506], [3.881, 7.789, 5.578], [9.118, 8.638, 7.729], [8.913, 6.129, 3.743], [2.93, 0.409, 5.347], [0.444, 8.794, 1.302], [2.255, 9.826, 4.152], [3.778, 0.28, 3.714], [7.972, 5.059, 2.71], [9.741, 5.113, 2.55], [8.457, 10.183, 8.028], [4.026, 5.286, 7.727], [3.913, 4.528, 0.155]], "H": [[7.202, 2.296, 5.495], [1.795, 8.96, 6.545], [7.472, 0.019, 1.732], [10.283, 0.61, 2.383], [1.925, 0.019, 8.556], [2.141, 1.207, 5.759], [1.035, 8.299, 2.198], [1.176, 10.115, 3.76], [1.878, 2.417, 2.188], [7.227, 7.824, 0.513], [2.174, 3.89, 8.761], [2.219, 0.082, 0.848], [0.196, 10.363, 6.755], [6.678, 0.661, 3.815], [1.886, 2.382, 4.226], [8.317, 3.922, 7.077], [9.587, 1.902, 8.296], [8.94, 1.31, 3.357], [2.965, 8.908, 1.961], [6.805, 2.477, 7.631], [9.014, 6.533, 6.157], [1.86, 7.362, 4.152], [9.023, 8.196, 6.58], [1.942, 5.371, 2.682], [10.255, 1.921, 5.584], [0.884, 1.984, 10.273]], "Si": [[4.371, 6.324, 2.6], [4.193, 1.403, 2.131], [2.73, 5.914, 0.966], [8.634, 5.722, 8.855], [5.135, 9.965, 1.205], [6.023, 5.543, 5.468], [3.808, 0.466, 8.345], [4.419, 4.438, 3.952], [6.353, 5.675, 1.586], [10.179, 4.182, 9.764], [5.889, 8.046, 8.311], [7.522, 0.428, 6.437], [4.373, 9.12, 9.688], [3.669, 2.608, 0.164], [8.287, 8.008, 3.224], [8.57, 9.327, 5.125], [2.701, 7.521, 9.672], [8.523, 2.972, 0.355], [2.87, 6.171, 6.31], [4.065, 2.854, 5.654], [0.202, 5.847, 0.852], [1.38, 7.018, 7.838], [5.702, 3.117, 2.564], [0.231, 5.021, 7.742], [6.135, 0.599, 9.918]]}}, "structure_relaxed_by_dft": {"cubic_cell_side_angstrom": 10.431, "positions_angstrom": {"B": [[1.702, 5.043, 5.104], [0.284, 0.933, 10.249], [3.386, 4.092, 8.835], [0.901, 10.048, 9.107], [5.447, 6.156, 8.589], [10.323, 3.582, 3.476], [10.353, 4.397, 5.774], [2.701, 9.192, 5.819], [10.093, 0.025, 1.342], [5.75, 5.345, 10.187], [9.178, 5.664, 5.38], [1.035, 8.533, 10.104], [1.551, 4.364, 3.506], [8.336, 10.133, 0.96], [5.585, 7.594, 5.216], [9.038, 1.029, 0.136], [4.563, 0.973, 5.163], [8.713, 4.073, 5.996], [7.716, 8.809, 8.77], [5.662, 10.421, 5.986], [0.159, 8.447, 8.503], [5.022, 9.405, 3.027], [6.169, 3.303, 8.272], [9.952, 7.689, 0.263], [7.935, 3.004, 4.937], [5.741, 4.919, 7.341], [5.186, 8.726, 6.52], [1.196, 10.092, 0.41], [7.507, 3.443, 3.352], [6.803, 3.773, 9.936], [3.337, 9.128, 3.061], [10.176, 10.03, 7.757], [6.53, 9.058, 5.435], [7.93, 10.378, 9.661], [0.123, 5.28, 4.266], [9.183, 8.777, 1.525], [8.864, 3.612, 2.263], [5.851, 10.393, 4.232], [3.961, 5.706, 9.421], [8.953, 2.456, 3.605], [2.709, 8.194, 4.377], [6.263, 8.544, 3.803], [1.541, 2.689, 3.358], [4.057, 10.204, 6.547], [6.798, 5.008, 8.724], [9.681, 2.862, 5.168], [9.573, 0.863, 8.865], [7.697, 4.893, 4.622], [9.005, 7.681, 9.111], [5.698, 2.508, 9.91], [4.485, 3.618, 7.462], [5.441, 3.806, 0.643], [4.433, 2.442, 8.675], [8.162, 8.509, 0.059], [4.434, 7.888, 3.778], [2.6, 3.657, 4.573], [3.887, 7.789, 5.562], [9.114, 8.666, 7.688], [8.865, 6.146, 3.766], [2.946, 0.42, 5.385], [0.452, 8.751, 1.263], [2.232, 9.826, 4.198], [3.716, 0.309, 3.714], [7.946, 5.049, 2.755], [9.732, 5.102, 2.585], [8.472, 10.238, 8.025], [4.083, 5.313, 7.706], [3.884, 4.537, 0.15]], "H": [[7.136, 2.257, 5.506], [1.862, 8.975, 6.621], [7.471, 0.041, 1.718], [10.322, 0.564, 2.364], [1.903, 10.37, 8.524], [2.149, 1.216, 5.8], [1.055, 8.228, 2.144], [1.119, 10.058, 3.861], [1.793, 2.4, 2.216], [7.215, 7.889, 0.488], [2.226, 3.897, 8.667], [2.262, 0.029, 0.784], [0.21, 10.41, 6.728], [6.681, 0.696, 3.775], [1.267, 1.776, 4.054], [8.33, 3.935, 7.11], [9.616, 1.94, 8.331], [8.957, 1.295, 3.385], [2.907, 8.957, 1.976], [6.886, 2.558, 7.659], [9.153, 6.542, 6.182], [1.858, 7.391, 4.161], [9.021, 8.213, 6.533], [1.92, 4.924, 2.503], [10.155, 1.899, 5.691], [0.893, 1.975, 10.248]], "Si": [[4.326, 6.315, 2.628], [4.153, 1.452, 2.141], [2.654, 5.836, 1.042], [8.668, 5.743, 8.817], [5.101, 10.017, 1.171], [6.043, 5.605, 5.477], [4.087, 0.511, 8.385], [4.48, 4.522, 4.031], [6.306, 5.663, 1.612], [10.191, 4.114, 9.75], [5.845, 8.114, 8.328], [7.494, 0.474, 6.461], [4.274, 9.102, 9.744], [3.755, 2.608, 0.142], [8.272, 8.034, 3.209], [8.517, 9.387, 5.113], [2.684, 7.406, 9.727], [8.527, 2.956, 0.39], [2.91, 6.188, 6.314], [3.968, 2.83, 5.685], [0.151, 5.835, 0.86], [1.388, 6.983, 7.871], [5.68, 3.15, 2.593], [0.298, 4.924, 7.733], [6.13, 0.639, 9.828]]}}, "run_times": ["melt and quenches on learned NEPs in LAMMPS, and an anneal on PET-MAD-S 1.6, 6 runs (116 to 119 atoms): 8,406 to 9,159 s each on 4 vCPUs (AMD EPYC).", "r²SCAN+rVV10 relaxation in VASP, 6 runs (116 to 119 atoms): 354 to 825 s each on 16 vCPUs (AMD EPYC, Intel Xeon).", "r²SCAN response to a field in VASP, 4 runs (116 to 119 atoms): 344 to 1,179 s each on 16 vCPUs (AMD EPYC, Intel Xeon).", "r²SCAN+rVV10 force constants in VASP, 3 runs (116 to 119 atoms): 550 to 844 s each on 16 vCPUs (AMD EPYC).", "r²SCAN+rVV10 elastic constants in VASP, 6 runs (116 to 119 atoms): 411 to 4,276 s each on 16 vCPUs (AMD EPYC, Intel Xeon).", "HSE06 levels in VASP, 4 runs (116 to 119 atoms): 54 to 63 s each on 16 vCPUs (AMD EPYC).", "r²SCAN optical spectrum in VASP, 4 runs (116 to 119 atoms): 170 to 304 s each on 16 vCPUs (AMD EPYC, Intel Xeon).", "r²SCAN+rVV10 force constants in VASP, with no result: 459 s on 16 vCPUs (AMD EPYC)."]}